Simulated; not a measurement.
{"formula": "SrScRuO6", "space_group": "P312", "property": "electric field gradients and quadrupole couplings", "method": {"name": "r²SCAN", "program": "dft", "known_error": "In our tests on 74 crystals, none a known magnet or with a U, 83 quadrupole couplings lay typically 10% from the measured ones, but small ones can be far off, and in four salts with nearly degenerate d orbitals Fe's Mössbauer splittings were mostly 1.6 to 3 times too large."}, "notes": ["The gradients are for atoms at rest. Vzz is the tensor's principal value of largest size. A coupling is the size of eQVzz/h, for the isotope's tabulated quadrupole moment Q (Stone, IAEA, INDC(NDS)-0833, 2021).", "The gradients are those of the magnetic state, whose order, uneven filling of the orbitals or slight distortion can give a site a gradient or an asymmetry that the structure's symmetry forbids. Where it makes a site's atoms differ, the largest is given. An NQR line leaves out the hyperfine field of that order, which would split it.", "The remaining notes are on the crystal's structure and ground state.", "Without a U, r²SCAN can turn an insulating oxide or halide with moments into a metal.", "r²SCAN can give a metal moments that are too large, or that the real one lacks, and can choose the wrong order."], "caution": "Some of these results are doubtful; see the notes after them.", "structure": {"cell": {"a": 5.277, "c": 5.287}, "sites": [["Sr", "1a", 0, 0, 0], ["Sc", "1d", "1/3", "2/3", 0.5], ["Ru", "1f", "2/3", "1/3", 0.5], ["O", "6l", 0.3872, 0.0284, 0.7025]], "relaxed_in": "r²SCAN", "starting_structure": "a calculated one from the Alexandria database"}, "values": {"sites": {"Sr": {"Vzz_1e21_V_per_m2": -3.6, "asymmetry": 0.0, "isotope": "87Sr", "quadrupole_coupling_size_MHz": 26.5, "highest_NQR_line_MHz": 4.42}, "Sc": {"Vzz_1e21_V_per_m2": 1.07, "asymmetry": 0.0, "Vzz_axis": "along c", "isotope": "45Sc", "quadrupole_coupling_size_MHz": 5.68, "highest_NQR_line_MHz": 1.22}, "Ru": {"Vzz_1e21_V_per_m2": -0.44, "asymmetry": 0.0, "isotope": "101Ru", "quadrupole_coupling_size_MHz": 4.92, "highest_NQR_line_MHz": 1.48}, "O": {"Vzz_1e21_V_per_m2": -4.56, "asymmetry": 0.76, "isotope": "17O", "quadrupole_coupling_size_MHz": 2.82, "highest_NQR_line_MHz": 0.777}}}, "ground_state": {"method": "r²SCAN", "program": "dft", "energy_above_hull_meV_per_atom": 155, "magnetic_order": "ferromagnetic", "kind_of_order_is_decided_in_this_method": false}, "notes_on_the_results": {"notes": ["At Sr, Ru and O, a coarser mesh of k-points may change the gradient by up to a quarter, or by 0.04 × 10²¹ V/m² where it is small.", "The remaining notes are on the crystal's structure and ground state.", "The magnetic order is undecided, since the lowest states are too close to rank with confidence.", "The Ru ions lie on a symmetry axis and, by a rough count from the net moment, may have their d level partly filled. Uniform strains that split it led to no clearly lower state, but no run started from a Jahn–Teller distortion that alternates from ion to ion. So r²SCAN could have missed a gap that needs such a distortion, or an order of the orbitals or charges.", "The ground state leaves out spin–orbit coupling, which is strong on Ru, and can change or remove the moments, and with them the order and any gap."]}, "run_times": {"this_property": ["r²SCAN single point with electric field gradients, 2 runs (9 atoms, spin-polarised): 53 s (12×12×12 k-mesh) and 85 s (16×16×16 k-mesh) on 16 vCPUs (AMD EPYC)."]}}